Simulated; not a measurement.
{"formula": "Ca4TlPbN2", "space_group": "Amm2", "property": "plasma frequency and Fermi velocity", "method": {"name": "r²SCAN", "program": "The DFT code and BoltzTraP2 26.3.1", "known_error": "In our tests on 28 metals, its plasma frequencies missed the measured ones by 13% in the median and were mostly too high, most of all in the magnets Fe and FeSn, at 1.7 and 2.6 times the measured."}, "notes": ["BoltzTraP2 interpolated the bands from 1410 irreducible k-points. The sums over the Fermi surface are at 300 K, without spin–orbit coupling. The plasma frequency is Drude's, unscreened. All electrons are taken to have one mean free path λ, which isn't calculated. Correlations that make electrons heavier are left out."], "caution": "Some of these results are doubtful; see the notes after them.", "values": {"plasma_frequency_eV": 3.52, "rms_fermi_velocity_1e5_m_per_s": 7.07, "resistivity_times_mean_free_path_1e-16_ohm_m2": 31.6, "lowest_plasma_frequency_eV": 0.34, "highest_plasma_frequency_eV": 5.56, "resistivity_times_mean_free_path_along_best_axis_1e-16_ohm_m2": 14.2, "resistivity_times_mean_free_path_along_worst_axis_1e-16_ohm_m2": null}, "structure": {"cell": {"a": 4.989, "b": 3.534, "c": 20.123}, "sites": [["Ca", "2a", 0, 0, 0], ["Ca", "2a", 0, 0, 0.1598], ["Ca", "2b", 0.5, 0, 0.4014], ["Ca", "2b", 0.5, 0, 0.5613], ["Tl", "2a", 0, 0, 0.8277], ["Pb", "2b", 0.5, 0, 0.7388], ["N", "2a", 0, 0, 0.5813], ["N", "2b", 0.5, 0, 0.9798]], "relaxed_in": "r²SCAN", "starting_structure": "a calculated one from the Open Quantum Materials Database"}, "ground_state": {"method": "r²SCAN", "program": "dft", "energy_above_hull_meV_per_atom": 0, "magnetic_order": "none"}, "notes_on_the_results": {"notes": ["The plasma frequency is 5.56 eV along b, 2.48 along a and 0.34 along c, with a root mean square of 3.52. On their own k-mesh, these sums have 0.21 states per eV and atom at the Fermi level.", "The resistivity times λ is 14.2 × 10⁻¹⁶ Ω m² along b, 42.4 along a and 1300 along c, with a harmonic mean of 31.6. A product of over 999 isn't given as a value, since it is only rough, and the k-mesh's noise can make it far too low."]}, "run_times": {"this_property": ["r²SCAN single point with band energies (8 atoms, 336 k-points, bands at 96 k-points): 52 s on 4 vCPUs (Intel Xeon).", "r²SCAN single point with band energies, 6 runs (8 atoms, 336 k-points): from 12 s (bands at 320 k-points) to 3.5 min (bands at 1,410 k-points) on 16 vCPUs (Intel Xeon), summing to 5.0 min.", "BoltzTraP2, band interpolation and Boltzmann transport, 4 runs (8 atoms, 3 bands): from 4 s (600 irreducible k-points) to 16 s (1,410 irreducible k-points) on 4 vCPUs (Intel Xeon), summing to 31 s.", "Together these used 86 vCPU-minutes."]}}